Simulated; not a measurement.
{"formula": "PaO(AsO4)", "space_group": "C2/c", "property": "band gap under pressure", "method": {"name": "r²SCAN, from cells of slightly less and more volume with the shape and atoms relaxed, at 0 K", "program": "dft", "known_error": "In our tests of r²SCAN on nine mostly stiff crystals without moments, the gap's dE/d ln V was on average 1.0 eV from the measured one and its dE/dP 7 meV per GPa, though a soft crystal's error per GPa can be many times that."}, "notes": ["The slopes leave out spin–orbit coupling, which can change them.", "The remaining notes are on the crystal's structure and ground state.", "Few compounds of Pa have been made, so a missing competing phase is likelier than usual.", "Where empty 5f levels set the gap, that in r²SCAN can be far narrower than a hybrid functional's, and we haven't tested it against measurement.", "With spin–orbit coupling a gap in r²SCAN is usually too narrow, so it needn't be nearer the real one than the gap without."], "caution": "Some of these results are doubtful; see the notes after them.", "structure": {"cell": {"a": 8.311, "b": 8.014, "c": 8.143, "beta": 120.06}, "sites": [["Pa", "4a", 0, 0, 0], ["As", "4e", 0, 0.3854, 0.25], ["O", "4e", 0, 0.9408, 0.25], ["O", "8f", -0.0097, 0.2632, 0.0759], ["O", "8f", 0.1916, 0.504, 0.34]], "relaxed_in": "r²SCAN", "starting_structure": "a calculated one from the Alexandria database"}, "values": {"gap_slope_with_pressure_meV_per_GPa": 24.8, "gap_slope_with_log_volume_eV": -0.4, "least_direct_gap_slope_with_log_volume_eV": -0.4, "hydrostatic_bulk_modulus_GPa": 16.2}, "ground_state": {"method": "r²SCAN", "program": "dft", "energy_above_hull_meV_per_atom": 0, "band_gap_eV": 3.51, "band_gap_with_spin_orbit_eV": 3.2, "magnetic_order": "none"}, "notes_on_the_results": {"notes": ["With 2% less and more volume (steps of 0.02 in ln V), and the shape and atoms relaxed, the pressure changes by +0.36 and −0.29 GPa, which is a bulk modulus of 16.2 GPa. Each 1% of volume changes a by −0.16%, b by 1.00% and c by 0.05%, and the angles too.", "The r²SCAN gap changes by +8 meV when squeezed and by −8 meV when stretched, so dE/d ln V is −0.40 eV and dE/dP is 24.8 meV per GPa.", "The gap stays direct, so the least direct gap has nearly the same slope.", "A slope of under 1 eV in the volume is within the method's error, so even its sign is unsure."]}, "run_times": {"this_property": ["r²SCAN relaxation in a fixed cell, 7 runs (14 atoms, 175 k-points): from 8 s (4 steps) to 44 s (6 steps) on 16 vCPUs, summing to 2.6 min.", "r²SCAN single point with band energies (14 atoms, 36 k-points, bands at 60 k-points): 16 s on 4 vCPUs (Intel Xeon).", "r²SCAN single point with band energies, 2 runs (14 atoms, 36 k-points, bands at 60 k-points): 5 to 7 s each on 16 vCPUs.", "Together these used 46 vCPU-minutes."]}}